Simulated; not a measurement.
{"formula": "Mg2HgZnSe4", "space_group": "I-42m", "property": "relaxed structure and formation energy", "method": {"name": "r²SCAN+rVV10", "program": "dft", "known_error": "On compounds with a large volume per atom in our tests, it missed measured formation enthalpies by 0.06 eV per atom and volumes by 1.7% on average. Its competing phases and elements may have used any of our builds. Put on one zero, their energies agreed within 0.13 meV per atom in nine of ten, but about one magnetic run in fifty ended in another state."}, "notes": ["A learned potential took the relaxation's first steps, and DFT finished it. No distortion of lower symmetry was looked for, except any that an order of spins or orbitals brings, so the crystal may be unstable against one.", "The values with spin–orbit coupling rest on a further run, with no atom moved. All the others leave it out.", "The hull is built from a list of measured and predicted phases of these elements, in the same method. Most of those were relaxed by a learned potential and then loosely by DFT, which in a few left the potential's cell as it was.", "Our list of phases has no other structure of this formula, so none was compared.", "The gap in r²SCAN+rVV10 is typically 20 to 30% too narrow, by our tests.", "With spin–orbit coupling a gap in r²SCAN+rVV10 is usually too narrow, so it needn't be nearer the real one than the gap without."], "values": {"formation_energy_eV_per_atom": -0.978, "energy_above_hull_meV_per_atom": 29, "cohesive_energy_eV_per_atom": 3.09, "band_gap_eV": 1.62, "gap_is_direct": true, "least_direct_gap_eV": 1.62, "density_g_per_cm3": 5.09, "volume_Å3_per_atom": 25.73, "magnetic_order": "none", "formation_energy_with_spin_orbit_eV_per_atom": -0.98, "band_gap_with_spin_orbit_eV": 1.51, "least_direct_gap_with_spin_orbit_eV": 1.51, "dimensions_of_bonding": 3, "is_polar": false, "nearest_neighbours_Å": {"Zn–Se": 2.45, "Mg–Se": 2.56, "Hg–Se": 2.67}, "neighbours": {"Mg": "4 Se at 2.56 Å [MgSe₄ tetrahedron]", "Hg": "4 Se at 2.67 Å [HgSe₄ tetrahedron, angles 107 to 114°]", "Zn": "4 Se at 2.45 Å [ZnSe₄ tetrahedron]", "Se": "1 Zn at 2.45 Å, 2 Mg at 2.56 Å and 1 Hg at 2.67 Å"}, "lowest_mixture_of_other_formulas": [{"formula": "MgSe", "space_group": "Fm-3m", "share_of_atoms": 0.5, "formation_energy_eV_per_atom": -1.473, "structure_is_from": "the Materials Project"}, {"formula": "HgSe", "space_group": "P3_221", "share_of_atoms": 0.25, "formation_energy_eV_per_atom": -0.254, "structure_is_from": "the Materials Project"}, {"formula": "ZnSe", "space_group": "F-43m", "share_of_atoms": 0.25, "formation_energy_eV_per_atom": -0.828, "structure_is_from": "the Materials Project"}], "energy_above_that_mixture_meV_per_atom": 29}, "structure": {"cell": {"a": 5.936, "c": 11.681}, "sites": [["Mg", "4d", 0, 0.5, 0.25], ["Hg", "2a", 0, 0, 0], ["Zn", "2b", 0, 0, 0.5], ["Se", "8i", 0.2338, 0.2338, 0.3747]], "relaxed_in": "r²SCAN+rVV10", "before_relaxation": {"source": "a calculated one from the Alexandria database", "space_group": "I-42m", "cell": {"a": 6.023, "c": 11.861}, "sites": [["Mg", "4d", 0, 0.5, 0.25], ["Hg", "2a", 0, 0, 0], ["Zn", "2b", 0, 0, 0.5], ["Se", "8i", 0.2338, 0.2338, 0.3741]]}}, "notes_on_the_results": {"notes": ["Through its 4 Se, Mg shares corners with 4 Mg (Mg–Se–Mg 110°), 4 Hg and 4 Zn. Through its 4 Se, Hg shares corners with 8 Mg and 4 Zn. Through its 4 Se, Zn shares corners with 8 Mg and 4 Hg.", "The formation energy is relative to hcp Mg, solid Hg, hcp Zn and trigonal Se.", "The HgSe in the mixture lies 24 meV per atom below its usual form, which is in space group F-43m (COD 9000047).", "No moments survive from a start with parallel spins.", "The band gap is direct, at Γ."]}, "run_times": {"relaxation_and_ground_state": ["The learned potential PET-MAD, first guess at the structure, which DFT may not use (8 atoms): 11 s on 4 vCPUs (AMD EPYC).", "r²SCAN+rVV10 single point, 3 runs (8 atoms): from 6 s (75 k-points, spin-polarised) to 8 s (200 k-points) on 4 vCPUs, summing to 20 s.", "r²SCAN+rVV10 relaxation (8 atoms, 75 k-points, 5 steps): 9 s on 4 vCPUs (AMD EPYC 9R45).", "r²SCAN+rVV10 single point with band energies, 2 runs (8 atoms, 75 k-points): 7 s (bands at 3 k-points) and 18 s (bands at 49 k-points) on 4 vCPUs (Intel Xeon).", "r²SCAN+rVV10+SOC single point with band energies (8 atoms, 32 k-points, bands at 7 k-points): 3 s on one H100 GPU.", "r²SCAN+rVV10+SOC single point with band energies (8 atoms, 32 k-points, with a search for the band edges over many further k-points): 43 s on 4 vCPUs (Intel Xeon 6975P-C).", "Together these used 7.2 vCPU-minutes and 3 s of an H100."]}}